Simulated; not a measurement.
{"formula": "LaMg2Au4In", "space_group": "R-3m", "property": "Bader charges", "method": {"name": "r²SCAN, with Bader's analysis of the density", "program": "our DFT code", "known_error": "In our tests on over 100 crystals, our DFT code's and VASP's mean charges of an element differed by 0.01 e in the median, and by about 0.3 e at most, in perchlorates, where our DFT code's match a calculation with all the electrons."}, "notes": ["Sites are numbered by element in the order of the structure's list, and are given only where an element's atoms differ by 0.05 e or more.", "A Bader charge is not an oxidation state: in a salt it's usually smaller, and in an alloy it also counts how the atoms share the space.", "Our own script averages the atoms' charges, and gives any maximum of the density on a bond between two like atoms of a non-metal or metalloid to those atoms.", "Electrons between the atoms, as in an electride, count as an atom's unless the density has a maximum there.", "The values leave out spin–orbit coupling."], "structure": {"cell": {"a": 4.595, "c": 28.077}, "sites": [["La", "3a", 0, 0, 0], ["Mg", "6c", 0, 0, 0.238], ["Au", "6c", 0, 0, 0.122], ["Au", "6c", 0, 0, 0.396], ["In", "3b", 0, 0, 0.5]], "relaxed_in": "r²SCAN", "starting_structure": "a calculated one from the Alexandria database"}, "values": {"mean_charges_e": {"La": 1.7, "Mg": 1.58, "Au": -1.35, "In": 0.54}, "charges_of_unlike_sites_e": {"Au1": -1.22, "Au2": -1.48}, "mean_basin_volumes_Å3": {"La": 22.4, "Mg": 6.5, "Au": 29.4, "In": 18.4}}, "ground_state": {"method": "r²SCAN", "program": "our DFT code", "energy_above_hull_meV_per_atom": 88, "magnetic_order": "none"}, "run_times": {"this_property": ["Our DFT code, r²SCAN single point with Bader charges (8 atoms, 578 k-points): 24 s on 4 vCPUs (AMD EPYC)."]}}